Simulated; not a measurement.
{"formula": "Ag2Ta4O11", "space_group": "R-3c", "property": "point defect", "of": {"defect": "F on O's site", "site": ["O", "36f", 0.0347, 0.2768, 0.531]}, "method": {"name": "HSE06 supercell at one k-point, with the atoms held where r²SCAN left them after a search in PBEsol, and corrected for its size", "program": "VASP 6.6.1, with our DFT code for the band gap and the permittivities, and pydefect 0.10.1 for the correction"}, "notes": ["Charges from +1 to −1 were calculated, in a supercell of 102 atoms whose images lie 10.8 Å apart. There, at one mean-value k-point, away from Γ, VASP relaxed twelve defect structures with PBEsol, and then, with r²SCAN, the best at each charge that the defect held. A relaxation stops, often at its first step in the second functional, once it is predicted to gain under 4 meV more in the first or 8 meV in the second, and that gain is counted. One that runs out of steps may have up to 50 meV left. The size correction (after Kumagai and Oba) uses a static permittivity of 59 to 107 by axis. Of three sites it is on the one that is lowest at a charge of +1, by 0.18 and 0.67 eV in PBEsol. Its other charges were started only there, and on another site its levels may differ.", "Only the nearest neighbours are listed, so longer bonds may be left out.", "A shallow level's depth isn't the hybrid's own, since the model takes its mass and permittivity from the study in r²SCAN. In such a compound of Ta, HSE06's gap may be too wide as well as too narrow, and the levels' depths err with it.", "The remaining notes are on the crystal's structure and ground state.", "r²SCAN puts Cu's and Ag's filled d levels too high, so such a compound's gap is typically 0.8 to 1.5 eV too narrow, and can close."], "caution": "Some of these results are doubtful; see the notes after them.", "structure": {"cell": {"a": 6.213, "c": 36.957}, "sites": [["Ag", "12c", 0, 0, 0.1707], ["Ta", "6b", 0, 0, 0], ["Ta", "18e", 0.3635, 0, 0.25], ["O", "12c", 0, 0, 0.0932], ["O", "18e", 0.752, 0, 0.25], ["O", "36f", 0.0347, 0.2768, 0.531]], "relaxed_in": "r²SCAN", "starting_structure": "a calculated one from the Materials Project"}, "values": {"host_band_gap_eV": 4.13, "stable_charges": [1, 0], "further_charges_may_be_stable": true, "transition_levels": [{"charges": "+1/0", "above_valence_band_eV": 4.13, "below_conduction_band_eV": 0.0, "kind": "shallow donor"}]}, "ground_state": {"method": "r²SCAN", "program": "our DFT code", "energy_above_hull_meV_per_atom": 0, "magnetic_order": "none"}, "notes_on_the_results": {"notes": ["VASP then ran HSE06 on two of the defect's structures and on the perfect cell, with the atoms held. Those are the states that were stable in r²SCAN or might become so, and the hybrid hasn't tested any other charge. The valence-band top is the perfect cell's highest level, moved by r²SCAN's step from its k-point to the true top, and the gap of 4.1 eV is HSE06's by our DFT code. These values leave out spin–orbit coupling, which narrows the ground state's gap by 0.04 eV.", "As the Fermi level rises through the gap, the defect's charge goes from +1 to 0. (+1/0) is shallow: no deeper state of its electron was found, and a hydrogen-like model with a calculated band mass of 0.51 free-electron masses binds it by under 0.01 eV. No negative state was found to be stable in the gap.", "Counting from the valence-band top, the study from r²SCAN's energies, in the same gap, has (+1/0) shallow, under 0.01 eV from the conduction-band bottom by a hydrogen-like model.", "At a charge of +1, it has 2 Ta at 2.13 to 2.17 Å, where O had 2 Ta at 1.98 Å.", "In HSE06 some of the charge is in a band at a charge of 0, so that state is left out.", "At a charge of −1 the extra electrons spread widely from each of the search's usual starting structures that settled in PBEsol, whose conduction band lies too low. So four distorted starting structures were relaxed again at a k-point where that band lies 0.18 eV higher. None gave a settled structure with those electrons localised in the gap. A DX centre isn't ruled out.", "These further numbers aren't settled. A state at a charge of 0 isn't counted, since some of the charge is in a band. If it is counted, then by HSE06's own states, at +1 and 0, (+1/0) lies 0.05 eV inside the conduction band. The energy of so spread an electron depends on the cell. At its one k-point, the perfect crystal's lowest empty level lies 0.15 eV above the conduction-band bottom, and the electron gains up to 0.11 eV by exchange with itself."], "on_the_method": {"known_error": "Twenty donors' levels were 0.13 eV from measured ones on average, but the eight deeper than 0.1 eV were 0.3 off and the worst 1.2."}}, "run_times": {"this_property": ["Our DFT code, r²SCAN single point (34 atoms, 32 k-points): 22 s on 4 vCPUs (Intel Xeon Platinum 8259CL).", "Our DFT code, HSE06 single point with band energies (34 atoms, 32 k-points, bands at 2 k-points): 96 s on 16 vCPUs (AMD EPYC).", "Our DFT code, r²SCAN single point with band energies (34 atoms, 50 k-points, bands at 4 k-points): 31 s on 4 vCPUs (Intel Xeon Platinum 8124M).", "Our DFT code, r²SCAN DFPT Γ-point phonons, permittivity and Born charges with their ground state (34 atoms, 49 k-points, further k-points of its own for the field's response): 2.8 min on 16 vCPUs (AMD EPYC).", "pydefect, finite-size charge corrections, 16 runs: 2 to 3 s each on 4 vCPUs (AMD EPYC), summing to 37 s.", "Its runs, timed or not, include those on the perfect crystal, and the semilocal search for the defect's structures."]}}